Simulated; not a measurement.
{"formula": "Ni2PdZn3", "space_group": "P4/mmm", "property": "optical response and colour of a metal", "method": {"name": "r²SCAN", "program": "dft", "known_error": "In our tests on 21 metals, its reflectance near 633 nm missed the measured one by 4 percentage points in the median, but by 19 to 28 in copper, TiN and AuAl₂, and in an earlier test by 38 in VN."}, "notes": ["The spectrum is that of independent particles, without local fields or spin–orbit coupling. The free electrons' damping isn't calculated, but taken as 0.1 eV. The transitions between bands are smeared by 0.1 eV, and their lifetimes, which would smooth peaks and dips, are left out.", "A reflectance is a flat surface's at normal incidence, and the colour is that of its mirror reflection in daylight. They and ε are means over polarisations. The film is free-standing and has that mean ε, and the sunlight is AM1.5G. The sphere is far smaller than the wavelength, and a value for a range is a mean over photon energy.", "The lowest plasmon is taken as the first energy at which ε₁ rises through zero with an ε₂ under 2, or under 5 if that zero is sharp. The strongest peak of energy loss can lie far higher. Over 8 eV ε₁ often grazes zero, so the plasmon can be many eV wide, and another zero could have counted. Its energy hasn't been tested against measurement."], "values": {"unscreened_plasma_energy_of_free_electrons_eV": 6.39, "least_unscreened_plasma_energy_over_polarisations_eV": 5.76, "polarisation_of_plasmon_and_onset": "along c", "lowest_plasmon_eV": 12.41, "interband_onset_eV": null, "reflectance_percent": {"450 nm": 45, "550 nm": 55, "633 nm": 61, "650 nm": 62}, "permittivity_at_633_nm": {"ε1": -7.3, "ε2": 14}, "interband_ε2": {"0.5 eV": 30, "0.75 eV": 24, "1 eV": 19, "1.25 eV": 20, "1.5 eV": 18, "2 eV": 13, "3 eV": 8.6, "5 eV": 6.8}, "plasmonic_quality_−ε1/ε2_at_633_nm": 0.52, "colour_CIELAB": {"L*": 79, "a*": 1, "b*": 10, "C*": 10}, "sunlight_absorbed_by_an_opaque_piece_percent": 36, "daylight_through_a_10_nm_film_percent": 34, "width_of_hyperbolic_range_eV": 0.0, "absorption_of_a_small_sphere_in_water_um2_per_um3": {"400 to 700 nm": 24, "700 to 1350 nm": 5.3}, "mean_interband_ε2_from_800_to_2500_nm": 22}, "structure": {"cell": {"a": 2.786, "c": 9.56}, "sites": [["Ni", "2g", 0, 0, 0.3425], ["Pd", "1a", 0, 0, 0], ["Zn", "1d", 0.5, 0.5, 0.5], ["Zn", "2h", 0.5, 0.5, 0.1833]], "relaxed_in": "r²SCAN", "starting_structure": "a calculated one from the Alexandria database"}, "ground_state": {"method": "r²SCAN", "program": "dft", "energy_above_hull_meV_per_atom": 18, "magnetic_order": "none"}, "notes_on_the_results": {"notes": ["The free electrons' plasma energy is 6.39 eV (5.8 across c and 7.5 along c). The plasmon is given for light polarised along c, where the crystal conducts best. With the transitions between bands, the lowest plasmon lies at 12.41 eV, where that polarisation's ε₁ rises through zero and ε₂, with the free electrons' part, is 1.6.", "Up to 8 eV, the mean ε₂ of the transitions between bands has a local peak of 11 at 4.4 eV. For light polarised along c, the ε₂ of the transitions between bands is already over 1 at 0.3 eV, the lowest energy that is looked at, so no onset is given. A clear window, in which it stays under 1 just above the plasmon, is looked for only where the plasmon lies under 5 eV.", "At 633 nm, depending on the polarisation, it reflects 59% across c and 66% along c, a contrast of 7 points.", "The absorption of a small sphere of it in water has no strong, clear peak between 0.5 and 5 eV, but rises to 74 μm² per μm³ by 5 eV. The sphere's plasmon needs ε₁ near −3.5 and a small ε₂.", "From 2.88 eV to 4.43 eV, ε₁ is negative for one polarisation and positive for another. But to count as hyperbolic it has to be larger in size than ε₂ in both, and no such range is 0.05 eV wide. Within that stretch it comes nearest at 3.48 eV, where ε is 2.4 + 8.1i across c and −2.3 + 7.7i along c."]}, "run_times": {"this_property": ["r²SCAN single point with independent-particle optics (6 atoms, 768 k-points, 192-point k-mesh for the optics, 87 bands, k·p interpolation between the k-points): 61 s on 4 vCPUs (AMD EPYC)."]}}